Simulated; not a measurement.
{"material": "amorphous Si₅₀B₂₂Na₁₈Al₁₀ oxide", "nominal_atomic_percent": {"Al": 3.89, "B": 8.56, "Na": 7.0, "O": 61.09, "Si": 19.46}, "how_its_cells_were_made": "The learned potential PET-MAD-S 1.6 cooled 6 melts of about 103 atoms (starting temperature 4100 to 4500 K) at 110 to 120 K/ps, with its pressure corrected to DFT's, to 45% of their starting temperature, and then to 300 K in a few ps. VASP, in r²SCAN+rVV10 without spin, then relaxed each glass's atoms and volume at 0 K. Springs kept the hot anions from pairing. So fast a quench leaves more disorder than a real glass has, and the composition may really crystallise or unmix.", "cell": "Number 6 of 6. One cell's values scatter about the glass's.", "atoms_in_the_cell": {"Al": 4, "B": 9, "Na": 7, "O": 63, "Si": 20}, "structure": {"method": "A learned potential's quench, last relaxed in r²SCAN+rVV10 by our DFT code.", "cubic_cell_side_angstrom": 11.056, "positions_angstrom": {"Al": [[7.25, 2.62, 2.77], [2.95, 7.39, 0.73], [2.54, 4.42, 5.82], [3.64, 7.71, 8.64]], "B": [[9.69, 9.31, 5.99], [5.8, 4.78, 2.12], [8.9, 4.76, 10.04], [7.75, 8.24, 10.07], [2.72, 9.35, 6.65], [6.05, 0.11, 3.59], [1.9, 0.63, 6.58], [1.17, 6.73, 9.81], [10.59, 10.96, 6.48]], "Na": [[10.45, 5.55, 1.85], [4.03, 10.24, 1.19], [0.87, 9.64, 8.75], [0.82, 7.01, 6.16], [4.85, 1.96, 6.79], [7.79, 0.34, 7.64], [9.25, 0.31, 3.43]], "O": [[4.08, 4.14, 6.6], [2.1, 3.23, 9.44], [1.39, 7.87, 3.66], [1.82, 3.25, 4.77], [1.25, 0.77, 1.23], [6.49, 4.63, 7.36], [4.55, 6.28, 8.28], [7.91, 0.97, 10.14], [6.75, 7.7, 4.43], [5.83, 5.46, 0.91], [3.69, 1.02, 9.33], [9.22, 8.11, 5.52], [5.99, 10.0, 2.83], [1.76, 1.72, 7.5], [7.55, 9.48, 9.5], [9.5, 5.37, 11.01], [0.7, 0.31, 5.83], [4.59, 7.79, 0.49], [10.44, 2.65, 5.78], [8.45, 2.86, 7.4], [9.43, 10.58, 5.54], [4.07, 9.32, 9.16], [8.9, 6.26, 3.73], [5.87, 3.45, 2.15], [10.66, 10.09, 10.97], [1.48, 4.82, 7.16], [8.52, 8.98, 3.16], [5.65, 0.11, 7.87], [5.56, 10.84, 10.58], [5.76, 5.49, 3.31], [8.71, 5.26, 8.71], [2.6, 8.11, 7.25], [0.78, 5.51, 9.49], [2.3, 10.45, 7.32], [2.52, 6.25, 1.98], [2.67, 0.15, 3.28], [4.14, 7.49, 3.65], [5.02, 0.3, 4.45], [2.43, 5.83, 4.77], [10.54, 4.31, 3.95], [8.92, 8.04, 10.72], [8.02, 3.66, 3.94], [2.15, 8.88, 1.32], [10.63, 9.45, 6.97], [0.24, 1.7, 3.44], [10.78, 7.98, 1.53], [8.82, 5.07, 6.06], [0.31, 7.79, 9.97], [10.78, 3.31, 8.39], [0.31, 10.16, 2.92], [7.03, 1.01, 3.5], [3.01, 1.02, 5.73], [5.19, 6.32, 5.78], [7.74, 10.22, 0.96], [10.08, 0.78, 7.55], [8.33, 3.46, 10.17], [10.24, 1.71, 10.94], [2.51, 7.07, 10.05], [1.22, 0.61, 9.75], [3.22, 9.5, 5.35], [8.33, 2.15, 1.5], [6.76, 7.31, 10.17], [6.86, 7.77, 1.66]], "Si": [[10.02, 2.39, 7.31], [5.44, 6.74, 4.27], [9.02, 4.76, 4.47], [0.3, 2.97, 4.5], [7.26, 9.23, 2.15], [2.65, 6.78, 3.53], [8.67, 2.16, 11.0], [1.08, 4.19, 8.57], [2.25, 1.65, 9.02], [4.73, 10.8, 9.09], [1.15, 0.51, 2.82], [10.39, 8.48, 0.02], [3.47, 10.97, 4.7], [7.16, 10.68, 10.56], [5.06, 5.35, 7.07], [8.35, 7.71, 4.21], [5.99, 7.02, 0.51], [0.92, 8.74, 2.38], [8.1, 4.48, 7.43], [0.26, 0.55, 11.02]]}}, "density": {"method": "The volume that VASP's r²SCAN+rVV10 gave after the learned potential's quench.", "known_error": "It was 4% from the measured density (root mean square) in 45 oxide glasses and dense films.", "g_per_cm3": 2.38}, "thermal_conductivity": {"method": "Calculated by the harmonic theory of Allen and Feldman, in r²SCAN+rVV10 without spin, by our plane-wave PAW DFT code. That relaxed the cell's atoms again at its volume, to 0.003 eV/Å, and found its force constants by perturbation theory, at 500 eV and Γ. They were interpolated to 4×4×4 wavevectors, with the long-ranged forces of the Born charges. A mode's diffusivity sums its couplings to the others by the heat flux, and we gave that sum's delta function a Gaussian's standard deviation of 1.5 meV, which is four spacings of the lower half of the modes. The modes have Bose–Einstein statistics, and the structure is frozen at every temperature. Anharmonicity, the long free paths of sound waves, any electrons' heat and a film's interfaces are left out.", "known_error": "It usually reads low, and it failed its check on films. For about 55 bulk oxide glasses at room temperature, it gave a median 0.8 of the measured value, and 0.65 to 1.1 for eight in ten. About a quarter of those were measured as diffusivities, which we multiplied by our own heat capacities. For 19 oxide and nitride films the median was 0.8 too, but that range was 0.5 to 1.6, and it predicted the changes between one laboratory's films no better than assuming none. In–Zn and In–Ga–Zn oxides read 0.45 to 0.75, and no oxide of Hf or Zr could be checked. Other temperatures are nearly unchecked, and the cold values can be much lower still, as Si₃N₄'s was at 100 K.", "at_300_k_w_per_m_k": 0.861, "along_x_y_and_z_at_300_k_w_per_m_k": [0.913, 0.871, 0.799], "by_temperature_w_per_m_k": {"100 K": 0.436, "150 K": 0.6, "200 K": 0.715, "250 K": 0.798, "300 K": 0.861, "400 K": 0.948, "500 K": 1.0, "600 K": 1.04}}, "dielectric_response": {"method": "Perturbation theory in r²SCAN+rVV10 by our DFT code, on a shifted 2×2×2 mesh, with the ions' part from the harmonic modes at Γ. One soft mode can dominate that part in a cell.", "known_error": "These weren't themselves checked against measurements. In 356 oxide cells both constants were a median 2% above those of a method in VASP, whose static constant erred by about 25% against measured oxides. That one was 1.6 to 1.8 times too high for five of nine films with much La or Zr, and only 0.4 to 0.6 of the four highest measured constants, those of Nb₂O₅, SrTa₂O₆, LaLuO₃ and a bismuth borate.", "electronic_dielectric_constant": 2.27, "static_dielectric_constant": 5.28, "mean_born_charges_e": {"Al": 2.67, "B": 2.15, "Na": 1.1, "O": -1.61, "Si": 3.19}}, "run_times": ["r²SCAN+rVV10 relaxation, perturbation theory with a field and Allen–Feldman sums in our DFT code (103 atoms): 362 s on 16 vCPUs (AMD EPYC)."]}